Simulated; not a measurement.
{"material": "amorphous Lu₁O₁.₂₉N₀.₁₄ on 4H-SiC", "family": "amorphous insulators on GaN and silicon carbide", "design": {"channel": "4H-SiC", "host": "Lu", "guest": null, "share": 0.5, "nitrogen": 0.1}, "what": "one periodic stack of partly crystallised Lu₁O₁.₂₉N₀.₁₄ and 4H-SiC(0001), with two interfaces", "formula": "Lu39C120H24N7O60Si120", "method": "Quenched from the melt with the learned potential PET-MAD, and partly relaxed in r²SCAN with the channel's inner planes held. The barriers use this stack's line-up, HSE06 edges for the channel, and dielectric-dependent PBE0 edges for the vibrating glass. The channel is two mirrored halves, whose backs are capped with hydrogen and face each other across a gap.", "check_against_measurements": {"summary": "Barriers for holes were compared with 18 photoemission values from three groups, mostly of simple oxides on GaN. A change of insulator within one group's values was 0.63 eV off, against 1.03 eV for predicting no change, but among the metal oxides alone it was hardly better than predicting no change. Barriers for electrons failed the same check (1.6 eV off, no better than no change), and oxynitrides, the interface's own dipole and the other properties are unchecked.", "properties": {"barrier for holes": {"bar": "missed, with an error in a change of 0.63 eV, where 0.5 was allowed and predicting no change gives 1.03", "least_change_taken_as_resolved": "0.65 eV"}}, "failed": {"barrier for electrons": "an error in a change of 1.63 eV, against a bar of 0.50 and 1.60 for predicting no change"}}, "known_limit": "Against 12 measured cases on GaN and SiC, ten of this method's conduction edges were within about 0.8 eV, as often high as low. MgO's was about 3 eV too low, and that of an oxide of Al and Ti 1.5 eV too high. So a change in the barrier for electrons between insulators was no better than predicting none.", "caveats": ["By our own rule, a cell is partly crystallised if its cations' strongest Bragg peak is over half a perfect crystal's. Glassy ones have 0.15 to 0.4 of it, and some lie between.", "The hybrid's gaps of these glasses can miss those of real films by about 2 eV either way. Silica's is 9.9 eV against a measured 8.9 (Afanas'ev and Stesmans, 2000), and MgO's barriers on GaN are 2.3 eV for holes and 0.1 for electrons, against a measured 1.2 and 2.8 (Supardan and colleagues, 2019)."], "quench_ps": 13.8, "partly_crystallised": true, "strongest_bragg_peak_of_the_cations": 0.52, "barriers_ev": {"electrons": -1.005, "holes": 2.043}, "r2scan_gap_at_one_k_point_ev": 1.258, "largest_force_left_ev_angstrom": 0.122, "structure_from_learned_potential": {"lattice_angstrom": [[9.228, 5.328, 0.0], [-9.228, 5.328, 0.0], [0.0, 0.0, 44.739]], "sites_fractional": [["Si", 0.0015, 0.4997, 0.6127], ["Si", 0.1692, 0.8376, 0.6116], ["Si", 0.0101, 0.0081, 0.6122], ["Si", 0.1758, 0.3377, 0.6115], ["Si", 0.3313, 0.6675, 0.6145], ["Si", 0.3403, 0.173, 0.6123], ["Si", 0.5111, 0.5082, 0.6148], ["Si", 0.672, 0.8394, 0.6146], ["Si", 0.5027, 0.001, 0.6143], ["Si", 0.6692, 0.3345, 0.6128], ["Si", 0.8389, 0.6731, 0.6122], ["Si", 0.8396, 0.1701, 0.6125], ["C", 0.167, 0.6681, 0.5989], ["C", 0.3382, 0.0037, 0.599], ["C", 0.1742, 0.1716, 0.5976], ["C", 0.3404, 0.5063, 0.5994], ["C", 0.5005, 0.8342, 0.6], ["C", 0.5055, 0.3379, 0.5986], ["C", 0.6732, 0.6736, 0.5987], ["C", 0.8394, 0.0043, 0.5988], ["C", 0.6695, 0.1672, 0.5993], ["C", 0.836, 0.5025, 0.5991], ["C", 0.0043, 0.8381, 0.5979], ["C", 0.0056, 0.3363, 0.5984], ["Si", 0.1668, 0.6666, 0.5565], ["Si", 0.3346, 0.0007, 0.5565], ["Si", 0.1679, 0.1675, 0.5559], ["Si", 0.3352, 0.5017, 0.5569], ["Si", 0.4999, 0.8332, 0.5572], ["Si", 0.5009, 0.3344, 0.5566], ["Si", 0.6675, 0.6679, 0.5568], ["Si", 0.8341, 0.0004, 0.5567], ["Si", 0.6666, 0.1662, 0.5567], ["Si", 0.8334, 0.5004, 0.5565], ["Si", 0.0002, 0.834, 0.556], ["Si", 0.0009, 0.3337, 0.5563], ["C", 0.1667, 0.5, 0.5423], ["C", 0.3333, 0.8333, 0.5423], ["C", 0.1667, 1.0, 0.5423], ["C", 0.3333, 0.3333, 0.5423], ["C", 0.5, 0.6667, 0.5423], ["C", 0.5, 0.1667, 0.5423], ["C", 0.6667, 0.5, 0.5423], ["C", 0.8333, 0.8333, 0.5423], ["C", 0.6667, 1.0, 0.5423], ["C", 0.8333, 0.3333, 0.5423], ["C", 0.0, 0.6667, 0.5423], ["C", 0.0, 0.1667, 0.5423], ["Si", 0.1667, 0.5, 0.5], ["Si", 0.3333, 0.8333, 0.5], ["Si", 0.1667, 1.0, 0.5], ["Si", 0.3333, 0.3333, 0.5], ["Si", 0.5, 0.6667, 0.5], ["Si", 0.5, 0.1667, 0.5], ["Si", 0.6667, 0.5, 0.5], ["Si", 0.8333, 0.8333, 0.5], ["Si", 0.6667, 1.0, 0.5], ["Si", 0.8333, 0.3333, 0.5], ["Si", 0.0, 0.6667, 0.5], ["Si", 0.0, 0.1667, 0.5], ["C", 0.1667, 0.6667, 0.4859], ["C", 0.3333, 0.0, 0.4859], ["C", 0.1667, 0.1667, 0.4859], ["C", 0.3333, 0.5, 0.4859], ["C", 0.5, 0.8333, 0.4859], ["C", 0.5, 0.3333, 0.4859], ["C", 0.6667, 0.6667, 0.4859], ["C", 0.8333, 0.0, 0.4859], ["C", 0.6667, 0.1667, 0.4859], ["C", 0.8333, 0.5, 0.4859], ["C", 0.0, 0.8333, 0.4859], ["C", 0.0, 0.3333, 0.4859], ["Si", 0.1667, 0.6667, 0.4437], ["Si", 0.3333, 0.0, 0.4437], ["Si", 0.1667, 0.1667, 0.4437], ["Si", 0.3333, 0.5, 0.4437], ["Si", 0.5, 0.8333, 0.4437], ["Si", 0.5, 0.3333, 0.4437], ["Si", 0.6667, 0.6667, 0.4437], ["Si", 0.8333, 0.0, 0.4437], ["Si", 0.6667, 0.1667, 0.4437], ["Si", 0.8333, 0.5, 0.4437], ["Si", 0.0, 0.8333, 0.4437], ["Si", 0.0, 0.3333, 0.4437], ["C", 1.0, 0.5, 0.4298], ["C", 0.1667, 0.8333, 0.4298], ["C", 0.0, 0.0, 0.4298], ["C", 0.1667, 0.3333, 0.4298], ["C", 0.3333, 0.6667, 0.4298], ["C", 0.3333, 0.1667, 0.4298], ["C", 0.5, 0.5, 0.4298], ["C", 0.6667, 0.8333, 0.4298], ["C", 0.5, 1.0, 0.4298], ["C", 0.6667, 0.3333, 0.4298], ["C", 0.8333, 0.6667, 0.4298], ["C", 0.8333, 0.1667, 0.4298], ["Si", 1.0, 0.5, 0.3874], ["Si", 0.1667, 0.8333, 0.3874], ["Si", 0.0, 0.0, 0.3874], ["Si", 0.1667, 0.3333, 0.3874], ["Si", 0.3333, 0.6667, 0.3874], ["Si", 0.3333, 0.1667, 0.3874], ["Si", 0.5, 0.5, 0.3874], ["Si", 0.6667, 0.8333, 0.3874], ["Si", 0.5, 1.0, 0.3874], ["Si", 0.6667, 0.3333, 0.3874], ["Si", 0.8333, 0.6667, 0.3874], ["Si", 0.8333, 0.1667, 0.3874], ["C", 0.1667, 0.6667, 0.3733], ["C", 0.3333, 0.0, 0.3733], ["C", 0.1667, 0.1667, 0.3733], ["C", 0.3333, 0.5, 0.3733], ["C", 0.5, 0.8333, 0.3733], ["C", 0.5, 0.3333, 0.3733], ["C", 0.6667, 0.6667, 0.3733], ["C", 0.8333, 0.0, 0.3733], ["C", 0.6667, 0.1667, 0.3733], ["C", 0.8333, 0.5, 0.3733], ["C", 0.0, 0.8333, 0.3733], ["C", 0.0, 0.3333, 0.3733], ["H", 0.1667, 0.6667, 0.3494], ["H", 0.3333, 0.0, 0.3494], ["H", 0.1667, 0.1667, 0.3494], ["H", 0.3333, 0.5, 0.3494], ["H", 0.5, 0.8333, 0.3494], ["H", 0.5, 0.3333, 0.3494], ["H", 0.6667, 0.6667, 0.3494], ["H", 0.8333, 0.0, 0.3494], ["H", 0.6667, 0.1667, 0.3494], ["H", 0.8333, 0.5, 0.3494], ["H", 0.0, 0.8333, 0.3494], ["H", 0.0, 0.3333, 0.3494], ["Si", 0.9938, 0.4966, 0.9985], ["Si", 0.1652, 0.8348, 0.9994], ["Si", 0.9912, 0.9944, 0.0007], ["Si", 0.1624, 0.3328, 0.0025], ["Si", 0.3267, 0.6637, 0.0007], ["Si", 0.3296, 0.1654, 0.0016], ["Si", 0.4914, 0.4974, 0.0006], ["Si", 0.6573, 0.8298, 0.9984], ["Si", 0.4964, 0.0004, 0.001], ["Si", 0.6617, 0.3304, 0.0005], ["Si", 0.8292, 0.6655, 0.997], ["Si", 0.8288, 0.1638, 0.9988], ["C", 0.1598, 0.6641, 0.0133], ["C", 0.3302, 0.9994, 0.0147], ["C", 0.1609, 0.1634, 0.0144], ["C", 0.3281, 0.4996, 0.0153], ["C", 0.493, 0.8315, 0.0142], ["C", 0.4965, 0.332, 0.0146], ["C", 0.6627, 0.6648, 0.0132], ["C", 0.827, 0.9975, 0.0137], ["C", 0.6642, 0.1654, 0.0141], ["C", 0.8296, 0.4988, 0.0129], ["C", 0.9961, 0.8306, 0.0135], ["C", 0.9943, 0.332, 0.0139], ["Si", 0.165, 0.666, 0.0559], ["Si", 0.3328, 0.9996, 0.0566], ["Si", 0.1654, 0.1657, 0.0566], ["Si", 0.3329, 0.5005, 0.0569], ["Si", 0.499, 0.8329, 0.0562], ["Si", 0.5, 0.3334, 0.0565], ["Si", 0.6666, 0.6666, 0.0555], ["Si", 0.832, 0.9995, 0.0559], ["Si", 0.6666, 0.1664, 0.0563], ["Si", 0.833, 0.5003, 0.0556], ["Si", 0.9989, 0.8324, 0.0558], ["Si", 0.9985, 0.3333, 0.0562], ["C", 0.1667, 0.5, 0.0702], ["C", 0.3333, 0.8333, 0.0702], ["C", 0.1667, 1.0, 0.0702], ["C", 0.3333, 0.3333, 0.0702], ["C", 0.5, 0.6667, 0.0702], ["C", 0.5, 0.1667, 0.0702], ["C", 0.6667, 0.5, 0.0702], ["C", 0.8333, 0.8333, 0.0702], ["C", 0.6667, 1.0, 0.0702], ["C", 0.8333, 0.3333, 0.0702], ["C", 0.0, 0.6667, 0.0702], ["C", 0.0, 0.1667, 0.0702], ["Si", 0.1667, 0.5, 0.1126], ["Si", 0.3333, 0.8333, 0.1126], ["Si", 0.1667, 1.0, 0.1126], ["Si", 0.3333, 0.3333, 0.1126], ["Si", 0.5, 0.6667, 0.1126], ["Si", 0.5, 0.1667, 0.1126], ["Si", 0.6667, 0.5, 0.1126], ["Si", 0.8333, 0.8333, 0.1126], ["Si", 0.6667, 1.0, 0.1126], ["Si", 0.8333, 0.3333, 0.1126], ["Si", 0.0, 0.6667, 0.1126], ["Si", 0.0, 0.1667, 0.1126], ["C", 0.1667, 0.6667, 0.1267], ["C", 0.3333, 0.0, 0.1267], ["C", 0.1667, 0.1667, 0.1267], ["C", 0.3333, 0.5, 0.1267], ["C", 0.5, 0.8333, 0.1267], ["C", 0.5, 0.3333, 0.1267], ["C", 0.6667, 0.6667, 0.1267], ["C", 0.8333, 0.0, 0.1267], ["C", 0.6667, 0.1667, 0.1267], ["C", 0.8333, 0.5, 0.1267], ["C", 0.0, 0.8333, 0.1267], ["C", 0.0, 0.3333, 0.1267], ["Si", 0.1667, 0.6667, 0.1688], ["Si", 0.3333, 0.0, 0.1688], ["Si", 0.1667, 0.1667, 0.1688], ["Si", 0.3333, 0.5, 0.1688], ["Si", 0.5, 0.8333, 0.1688], ["Si", 0.5, 0.3333, 0.1688], ["Si", 0.6667, 0.6667, 0.1688], ["Si", 0.8333, 0.0, 0.1688], ["Si", 0.6667, 0.1667, 0.1688], ["Si", 0.8333, 0.5, 0.1688], ["Si", 0.0, 0.8333, 0.1688], ["Si", 0.0, 0.3333, 0.1688], ["C", 1.0, 0.5, 0.1828], ["C", 0.1667, 0.8333, 0.1828], ["C", 0.0, 0.0, 0.1828], ["C", 0.1667, 0.3333, 0.1828], ["C", 0.3333, 0.6667, 0.1828], ["C", 0.3333, 0.1667, 0.1828], ["C", 0.5, 0.5, 0.1828], ["C", 0.6667, 0.8333, 0.1828], ["C", 0.5, 1.0, 0.1828], ["C", 0.6667, 0.3333, 0.1828], ["C", 0.8333, 0.6667, 0.1828], ["C", 0.8333, 0.1667, 0.1828], ["Si", 1.0, 0.5, 0.2251], ["Si", 0.1667, 0.8333, 0.2251], ["Si", 0.0, 0.0, 0.2251], ["Si", 0.1667, 0.3333, 0.2251], ["Si", 0.3333, 0.6667, 0.2251], ["Si", 0.3333, 0.1667, 0.2251], ["Si", 0.5, 0.5, 0.2251], ["Si", 0.6667, 0.8333, 0.2251], ["Si", 0.5, 1.0, 0.2251], ["Si", 0.6667, 0.3333, 0.2251], ["Si", 0.8333, 0.6667, 0.2251], ["Si", 0.8333, 0.1667, 0.2251], ["C", 0.1667, 0.6667, 0.2392], ["C", 0.3333, 0.0, 0.2392], ["C", 0.1667, 0.1667, 0.2392], ["C", 0.3333, 0.5, 0.2392], ["C", 0.5, 0.8333, 0.2392], ["C", 0.5, 0.3333, 0.2392], ["C", 0.6667, 0.6667, 0.2392], ["C", 0.8333, 0.0, 0.2392], ["C", 0.6667, 0.1667, 0.2392], ["C", 0.8333, 0.5, 0.2392], ["C", 0.0, 0.8333, 0.2392], ["C", 0.0, 0.3333, 0.2392], ["H", 0.1667, 0.6667, 0.2631], ["H", 0.3333, 0.0, 0.2631], ["H", 0.1667, 0.1667, 0.2631], ["H", 0.3333, 0.5, 0.2631], ["H", 0.5, 0.8333, 0.2631], ["H", 0.5, 0.3333, 0.2631], ["H", 0.6667, 0.6667, 0.2631], ["H", 0.8333, 0.0, 0.2631], ["H", 0.6667, 0.1667, 0.2631], ["H", 0.8333, 0.5, 0.2631], ["H", 0.0, 0.8333, 0.2631], ["H", 0.0, 0.3333, 0.2631], ["O", 0.9064, 0.1725, 0.8223], ["Lu", 0.8075, 0.3076, 0.9329], ["O", 0.2345, 0.4314, 0.8387], ["Lu", 0.1876, 0.9764, 0.874], ["N", 0.7648, 0.8136, 0.7209], ["O", 0.4677, 0.4809, 0.9649], ["O", 0.2712, 0.8517, 0.7089], ["Lu", 0.1809, 0.1861, 0.7407], ["O", 0.6559, 0.9543, 0.774], ["O", 0.1884, 0.9508, 0.8258], ["Lu", 0.2405, 0.0102, 0.6816], ["O", 0.9932, 0.8312, 0.8964], ["O", 0.5845, 0.1389, 0.8345], ["N", 0.6422, 0.8311, 0.9611], ["O", 0.7743, 0.2366, 0.8852], ["O", 0.876, 0.2053, 0.7105], ["O", 0.6729, 0.6573, 0.9053], ["Lu", 0.7926, 0.0173, 0.7355], ["N", 0.5301, 0.5113, 0.6522], ["Lu", 0.3577, 0.3524, 0.6772], ["Lu", 0.3972, 0.0977, 0.807], ["Lu", 0.5861, 0.6366, 0.74], ["O", 0.0301, 0.0163, 0.6485], ["O", 0.3535, 0.1824, 0.7136], ["O", 0.6737, 0.3303, 0.6497], ["Lu", 0.6426, 0.3366, 0.8621], ["N", 0.4044, 0.9475, 0.9001], ["Lu", 0.5858, 0.9921, 0.872], ["Lu", 0.7522, 0.6244, 0.8023], ["O", 0.6557, 0.323, 0.9633], ["Lu", 0.1025, 0.6729, 0.6797], ["Lu", 0.0292, 0.7055, 0.9321], ["O", 0.1863, 0.3364, 0.6481], ["O", 0.0683, 0.9932, 0.7092], ["O", 0.8546, 0.3507, 0.7812], ["Lu", 0.4426, 0.1278, 0.9304], ["Lu", 0.3591, 0.395, 0.8054], ["O", 0.5286, 0.4668, 0.7121], ["O", 0.5374, 0.134, 0.7682], ["O", 0.8295, 0.173, 0.9622], ["O", 0.9626, 0.7809, 0.7873], ["N", 0.6789, 0.853, 0.6525], ["Lu", 0.2231, 0.5244, 0.7393], ["Lu", 0.7014, 0.5042, 0.6779], ["O", 0.1026, 0.5857, 0.7688], ["O", 0.1141, 0.5984, 0.9041], ["Lu", 0.4967, 0.8141, 0.6773], ["O", 0.0003, 0.4915, 0.6498], ["O", 0.0856, 0.2699, 0.9067], ["Lu", 0.804, 0.8549, 0.9327], ["Lu", 0.1506, 0.1638, 0.9407], ["O", 0.8497, 0.1845, 0.6492], ["Lu", 0.4349, 0.9159, 0.744], ["O", 0.4931, 0.0076, 0.964], ["O", 0.2044, 0.3505, 0.711], ["N", 0.7623, 0.9496, 0.8893], ["Lu", 0.4698, 0.8331, 0.938], ["Lu", 0.6886, 0.1705, 0.6797], ["Lu", 0.8593, 0.8627, 0.674], ["O", 0.3239, 0.1637, 0.9649], ["Lu", 0.7174, 0.1514, 0.7972], ["O", 0.99, 0.4901, 0.9603], ["Lu", 0.1852, 0.4851, 0.9321], ["O", 0.4263, 0.293, 0.8415], ["O", 0.7133, 0.5213, 0.7599], ["O", 0.9853, 0.9916, 0.9634], ["O", 0.0661, 0.5024, 0.7094], ["Lu", 0.7888, 0.7655, 0.8694], ["Lu", 0.5401, 0.7917, 0.8059], ["O", 0.43, 0.7057, 0.7321], ["O", 0.2811, 0.1559, 0.9045], ["O", 0.0882, 0.101, 0.8557], ["O", 0.9821, 0.0386, 0.7642], ["Lu", 0.2605, 0.6288, 0.8664], ["O", 0.1941, 0.3745, 0.775], ["O", 0.7652, 0.8223, 0.8217], ["O", 0.1757, 0.8418, 0.9631], ["O", 0.1664, 0.8426, 0.6482], ["O", 0.5037, 0.0004, 0.6519], ["O", 0.1618, 0.3323, 0.966], ["O", 0.7487, 0.5525, 0.8459], ["Lu", 0.6289, 0.5037, 0.9374], ["O", 0.343, 0.1777, 0.6492], ["O", 0.3122, 0.6691, 0.6516], ["O", 0.368, 0.8673, 0.7917], ["Lu", 0.142, 0.7505, 0.8011], ["O", 0.3378, 0.527, 0.8977], ["Lu", 0.0528, 0.4087, 0.8053], ["Lu", 0.984, 0.9956, 0.8108], ["Lu", 0.8894, 0.468, 0.7392], ["O", 0.5966, 0.9901, 0.7109], ["O", 0.9242, 0.6525, 0.7086], ["Lu", 0.9238, 0.1567, 0.8725], ["O", 0.6036, 0.3277, 0.9084], ["O", 0.3156, 0.6574, 0.9636], ["O", 0.8525, 0.6829, 0.6496], ["O", 0.1017, 0.5948, 0.8328], ["O", 0.4675, 0.7913, 0.8485], ["O", 0.5306, 0.5976, 0.7903], ["O", 0.3436, 0.2268, 0.7772], ["Lu", 0.5373, 0.3027, 0.7413], ["Lu", 0.9528, 0.8212, 0.739], ["N", 0.8327, 0.6653, 0.9583], ["Lu", 0.0321, 0.3323, 0.678], ["Lu", 0.2775, 0.3236, 0.8753], ["O", 0.7036, 0.3381, 0.7106]]}, "structure_after_r2scan": {"lattice_angstrom": [[9.228, 5.328, 0.0], [-9.228, 5.328, 0.0], [0.0, 0.0, 44.739]], "sites_fractional": [["Si", 0.0014, 0.4982, 0.6122], ["Si", 0.1692, 0.8362, 0.6113], ["Si", 0.0098, 0.0059, 0.612], ["Si", 0.1762, 0.336, 0.6112], ["Si", 0.3307, 0.6655, 0.6139], ["Si", 0.3398, 0.1713, 0.6121], ["Si", 0.5112, 0.5063, 0.6147], ["Si", 0.6729, 0.8378, 0.6143], ["Si", 0.5021, 0.999, 0.6139], ["Si", 0.669, 0.3319, 0.6123], ["Si", 0.8391, 0.6706, 0.6119], ["Si", 0.8405, 0.1692, 0.6119], ["C", 0.1669, 0.6672, 0.5987], ["C", 0.338, 0.0025, 0.5991], ["C", 0.1737, 0.1697, 0.5976], ["C", 0.3406, 0.5048, 0.5993], ["C", 0.5009, 0.8327, 0.5999], ["C", 0.5052, 0.3363, 0.5986], ["C", 0.6733, 0.6717, 0.5987], ["C", 0.8397, 0.003, 0.5987], ["C", 0.6696, 0.1654, 0.5991], ["C", 0.8356, 0.5005, 0.5989], ["C", 0.004, 0.8362, 0.5979], ["C", 0.0065, 0.3355, 0.5982], ["Si", 0.1666, 0.6664, 0.5564], ["Si", 0.3345, 0.0006, 0.5565], ["Si", 0.1678, 0.1671, 0.5559], ["Si", 0.3353, 0.5014, 0.5568], ["Si", 0.5, 0.8328, 0.5571], ["Si", 0.5008, 0.3341, 0.5565], ["Si", 0.6675, 0.6675, 0.5567], ["Si", 0.8342, 0.0001, 0.5565], ["Si", 0.6665, 0.1657, 0.5565], ["Si", 0.8333, 0.5001, 0.5564], ["Si", 0.0001, 0.8337, 0.556], ["Si", 0.0012, 0.3337, 0.5561], ["C", 0.1667, 0.5, 0.5423], ["C", 0.3333, 0.8333, 0.5423], ["C", 0.1667, 1.0, 0.5423], ["C", 0.3333, 0.3333, 0.5423], ["C", 0.5, 0.6667, 0.5423], ["C", 0.5, 0.1667, 0.5423], ["C", 0.6667, 0.5, 0.5423], ["C", 0.8333, 0.8333, 0.5423], ["C", 0.6667, 1.0, 0.5423], ["C", 0.8333, 0.3333, 0.5423], ["C", 0.0, 0.6667, 0.5423], ["C", 0.0, 0.1667, 0.5423], ["Si", 0.1667, 0.5, 0.5], ["Si", 0.3333, 0.8333, 0.5], ["Si", 0.1667, 1.0, 0.5], ["Si", 0.3333, 0.3333, 0.5], ["Si", 0.5, 0.6667, 0.5], ["Si", 0.5, 0.1667, 0.5], ["Si", 0.6667, 0.5, 0.5], ["Si", 0.8333, 0.8333, 0.5], ["Si", 0.6667, 1.0, 0.5], ["Si", 0.8333, 0.3333, 0.5], ["Si", 0.0, 0.6667, 0.5], ["Si", 0.0, 0.1667, 0.5], ["C", 0.1667, 0.6667, 0.4859], ["C", 0.3333, 0.0, 0.4859], ["C", 0.1667, 0.1667, 0.4859], ["C", 0.3333, 0.5, 0.4859], ["C", 0.5, 0.8333, 0.4859], ["C", 0.5, 0.3333, 0.4859], ["C", 0.6667, 0.6667, 0.4859], ["C", 0.8333, 0.0, 0.4859], ["C", 0.6667, 0.1667, 0.4859], ["C", 0.8333, 0.5, 0.4859], ["C", 0.0, 0.8333, 0.4859], ["C", 0.0, 0.3333, 0.4859], ["Si", 0.1667, 0.6667, 0.4437], ["Si", 0.3333, 0.0, 0.4437], ["Si", 0.1667, 0.1667, 0.4437], ["Si", 0.3333, 0.5, 0.4437], ["Si", 0.5, 0.8333, 0.4437], ["Si", 0.5, 0.3333, 0.4437], ["Si", 0.6667, 0.6667, 0.4437], ["Si", 0.8333, 0.0, 0.4437], ["Si", 0.6667, 0.1667, 0.4437], ["Si", 0.8333, 0.5, 0.4437], ["Si", 0.0, 0.8333, 0.4437], ["Si", 0.0, 0.3333, 0.4437], ["C", 1.0, 0.5, 0.4298], ["C", 0.1667, 0.8333, 0.4298], ["C", 0.0, 0.0, 0.4298], ["C", 0.1667, 0.3333, 0.4298], ["C", 0.3333, 0.6667, 0.4298], ["C", 0.3333, 0.1667, 0.4298], ["C", 0.5, 0.5, 0.4298], ["C", 0.6667, 0.8333, 0.4298], ["C", 0.5, 1.0, 0.4298], ["C", 0.6667, 0.3333, 0.4298], ["C", 0.8333, 0.6667, 0.4298], ["C", 0.8333, 0.1667, 0.4298], ["Si", 1.0, 0.5, 0.3874], ["Si", 0.1667, 0.8333, 0.3874], ["Si", 0.0, 0.0, 0.3874], ["Si", 0.1667, 0.3333, 0.3874], ["Si", 0.3333, 0.6667, 0.3874], ["Si", 0.3333, 0.1667, 0.3874], ["Si", 0.5, 0.5, 0.3874], ["Si", 0.6667, 0.8333, 0.3874], ["Si", 0.5, 1.0, 0.3874], ["Si", 0.6667, 0.3333, 0.3874], ["Si", 0.8333, 0.6667, 0.3874], ["Si", 0.8333, 0.1667, 0.3874], ["C", 0.1667, 0.6667, 0.3733], ["C", 0.3333, 0.0, 0.3733], ["C", 0.1667, 0.1667, 0.3733], ["C", 0.3333, 0.5, 0.3733], ["C", 0.5, 0.8333, 0.3733], ["C", 0.5, 0.3333, 0.3733], ["C", 0.6667, 0.6667, 0.3733], ["C", 0.8333, 0.0, 0.3733], ["C", 0.6667, 0.1667, 0.3733], ["C", 0.8333, 0.5, 0.3733], ["C", 0.0, 0.8333, 0.3733], ["C", 0.0, 0.3333, 0.3733], ["H", 0.1667, 0.6667, 0.3494], ["H", 0.3333, 0.0, 0.3494], ["H", 0.1667, 0.1667, 0.3494], ["H", 0.3333, 0.5, 0.3494], ["H", 0.5, 0.8333, 0.3494], ["H", 0.5, 0.3333, 0.3494], ["H", 0.6667, 0.6667, 0.3494], ["H", 0.8333, 0.0, 0.3494], ["H", 0.6667, 0.1667, 0.3494], ["H", 0.8333, 0.5, 0.3494], ["H", 0.0, 0.8333, 0.3494], ["H", 0.0, 0.3333, 0.3494], ["Si", 0.9946, 0.4954, 0.9986], ["Si", 0.1655, 0.8342, 0.9996], ["Si", 0.9913, 0.9934, 0.0007], ["Si", 0.162, 0.3307, 0.0021], ["Si", 0.3262, 0.6623, 0.0008], ["Si", 0.3298, 0.1645, 0.0017], ["Si", 0.491, 0.4965, 0.0002], ["Si", 0.6576, 0.829, 0.9982], ["Si", 0.4964, 0.9999, 0.0014], ["Si", 0.6615, 0.3288, 0.0005], ["Si", 0.8297, 0.6643, 0.997], ["Si", 0.8287, 0.1628, 0.9991], ["C", 0.16, 0.6634, 0.0132], ["C", 0.3301, 0.9988, 0.0148], ["C", 0.1609, 0.1623, 0.0142], ["C", 0.3277, 0.4981, 0.015], ["C", 0.4931, 0.8305, 0.014], ["C", 0.4967, 0.3317, 0.0143], ["C", 0.6626, 0.6638, 0.0129], ["C", 0.8271, 0.9965, 0.0135], ["C", 0.6643, 0.1647, 0.0142], ["C", 0.8297, 0.4973, 0.0126], ["C", 0.9963, 0.8299, 0.0134], ["C", 0.9949, 0.3309, 0.0137], ["Si", 0.165, 0.6658, 0.0559], ["Si", 0.3326, 0.9995, 0.0566], ["Si", 0.1654, 0.1655, 0.0566], ["Si", 0.3328, 0.5002, 0.0567], ["Si", 0.4989, 0.8326, 0.0562], ["Si", 0.5, 0.3333, 0.0564], ["Si", 0.6665, 0.6664, 0.0554], ["Si", 0.8319, 0.9992, 0.0559], ["Si", 0.6666, 0.1664, 0.0564], ["Si", 0.8329, 0.4999, 0.0556], ["Si", 0.9989, 0.8322, 0.0558], ["Si", 0.9987, 0.3331, 0.0562], ["C", 0.1667, 0.5, 0.0702], ["C", 0.3333, 0.8333, 0.0702], ["C", 0.1667, 1.0, 0.0702], ["C", 0.3333, 0.3333, 0.0702], ["C", 0.5, 0.6667, 0.0702], ["C", 0.5, 0.1667, 0.0702], ["C", 0.6667, 0.5, 0.0702], ["C", 0.8333, 0.8333, 0.0702], ["C", 0.6667, 1.0, 0.0702], ["C", 0.8333, 0.3333, 0.0702], ["C", 0.0, 0.6667, 0.0702], ["C", 0.0, 0.1667, 0.0702], ["Si", 0.1667, 0.5, 0.1126], ["Si", 0.3333, 0.8333, 0.1126], ["Si", 0.1667, 1.0, 0.1126], ["Si", 0.3333, 0.3333, 0.1126], ["Si", 0.5, 0.6667, 0.1126], ["Si", 0.5, 0.1667, 0.1126], ["Si", 0.6667, 0.5, 0.1126], ["Si", 0.8333, 0.8333, 0.1126], ["Si", 0.6667, 1.0, 0.1126], ["Si", 0.8333, 0.3333, 0.1126], ["Si", 0.0, 0.6667, 0.1126], ["Si", 0.0, 0.1667, 0.1126], ["C", 0.1667, 0.6667, 0.1267], ["C", 0.3333, 0.0, 0.1267], ["C", 0.1667, 0.1667, 0.1267], ["C", 0.3333, 0.5, 0.1267], ["C", 0.5, 0.8333, 0.1267], ["C", 0.5, 0.3333, 0.1267], ["C", 0.6667, 0.6667, 0.1267], ["C", 0.8333, 0.0, 0.1267], ["C", 0.6667, 0.1667, 0.1267], ["C", 0.8333, 0.5, 0.1267], ["C", 0.0, 0.8333, 0.1267], ["C", 0.0, 0.3333, 0.1267], ["Si", 0.1667, 0.6667, 0.1688], ["Si", 0.3333, 0.0, 0.1688], ["Si", 0.1667, 0.1667, 0.1688], ["Si", 0.3333, 0.5, 0.1688], ["Si", 0.5, 0.8333, 0.1688], ["Si", 0.5, 0.3333, 0.1688], ["Si", 0.6667, 0.6667, 0.1688], ["Si", 0.8333, 0.0, 0.1688], ["Si", 0.6667, 0.1667, 0.1688], ["Si", 0.8333, 0.5, 0.1688], ["Si", 0.0, 0.8333, 0.1688], ["Si", 0.0, 0.3333, 0.1688], ["C", 1.0, 0.5, 0.1828], ["C", 0.1667, 0.8333, 0.1828], ["C", 0.0, 0.0, 0.1828], ["C", 0.1667, 0.3333, 0.1828], ["C", 0.3333, 0.6667, 0.1828], ["C", 0.3333, 0.1667, 0.1828], ["C", 0.5, 0.5, 0.1828], ["C", 0.6667, 0.8333, 0.1828], ["C", 0.5, 1.0, 0.1828], ["C", 0.6667, 0.3333, 0.1828], ["C", 0.8333, 0.6667, 0.1828], ["C", 0.8333, 0.1667, 0.1828], ["Si", 1.0, 0.5, 0.2251], ["Si", 0.1667, 0.8333, 0.2251], ["Si", 0.0, 0.0, 0.2251], ["Si", 0.1667, 0.3333, 0.2251], ["Si", 0.3333, 0.6667, 0.2251], ["Si", 0.3333, 0.1667, 0.2251], ["Si", 0.5, 0.5, 0.2251], ["Si", 0.6667, 0.8333, 0.2251], ["Si", 0.5, 1.0, 0.2251], ["Si", 0.6667, 0.3333, 0.2251], ["Si", 0.8333, 0.6667, 0.2251], ["Si", 0.8333, 0.1667, 0.2251], ["C", 0.1667, 0.6667, 0.2392], ["C", 0.3333, 0.0, 0.2392], ["C", 0.1667, 0.1667, 0.2392], ["C", 0.3333, 0.5, 0.2392], ["C", 0.5, 0.8333, 0.2392], ["C", 0.5, 0.3333, 0.2392], ["C", 0.6667, 0.6667, 0.2392], ["C", 0.8333, 0.0, 0.2392], ["C", 0.6667, 0.1667, 0.2392], ["C", 0.8333, 0.5, 0.2392], ["C", 0.0, 0.8333, 0.2392], ["C", 0.0, 0.3333, 0.2392], ["H", 0.1667, 0.6667, 0.2631], ["H", 0.3333, 0.0, 0.2631], ["H", 0.1667, 0.1667, 0.2631], ["H", 0.3333, 0.5, 0.2631], ["H", 0.5, 0.8333, 0.2631], ["H", 0.5, 0.3333, 0.2631], ["H", 0.6667, 0.6667, 0.2631], ["H", 0.8333, 0.0, 0.2631], ["H", 0.6667, 0.1667, 0.2631], ["H", 0.8333, 0.5, 0.2631], ["H", 0.0, 0.8333, 0.2631], ["H", 0.0, 0.3333, 0.2631], ["O", 0.8998, 0.1606, 0.8227], ["Lu", 0.8135, 0.3091, 0.9336], ["O", 0.2285, 0.4176, 0.8383], ["Lu", 0.206, 0.9645, 0.8759], ["N", 0.7683, 0.8083, 0.7217], ["O", 0.4684, 0.4819, 0.9642], ["O", 0.2592, 0.8457, 0.7104], ["Lu", 0.1808, 0.1871, 0.7402], ["O", 0.6558, 0.9418, 0.7743], ["O", 0.2392, 0.93, 0.8297], ["Lu", 0.239, 0.0085, 0.6812], ["O", 0.0056, 0.8243, 0.8965], ["O", 0.5908, 0.1412, 0.8358], ["N", 0.642, 0.8291, 0.9607], ["O", 0.79, 0.2424, 0.8847], ["O", 0.8777, 0.1952, 0.7082], ["O", 0.6834, 0.6522, 0.904], ["Lu", 0.7943, 0.0146, 0.7354], ["N", 0.5307, 0.5087, 0.6523], ["Lu", 0.3582, 0.3508, 0.677], ["Lu", 0.4026, 0.1189, 0.8111], ["Lu", 0.5837, 0.6307, 0.7388], ["O", 0.0289, 0.0104, 0.6485], ["O", 0.3516, 0.1792, 0.7137], ["O", 0.6736, 0.3249, 0.6493], ["Lu", 0.6637, 0.3407, 0.863], ["N", 0.4138, 0.9531, 0.9006], ["Lu", 0.586, 0.9853, 0.8715], ["Lu", 0.7618, 0.6239, 0.8017], ["O", 0.6559, 0.3207, 0.963], ["Lu", 0.0964, 0.6688, 0.6791], ["Lu", 0.031, 0.698, 0.9334], ["O", 0.1884, 0.3344, 0.6479], ["O", 0.0684, 0.9923, 0.7095], ["O", 0.8507, 0.3052, 0.7749], ["Lu", 0.4517, 0.1333, 0.9315], ["Lu", 0.3589, 0.3957, 0.8046], ["O", 0.5345, 0.4584, 0.7126], ["O", 0.5129, 0.1044, 0.7713], ["O", 0.8286, 0.1713, 0.9623], ["O", 0.977, 0.7897, 0.7885], ["N", 0.6814, 0.8497, 0.6523], ["Lu", 0.2231, 0.5316, 0.74], ["Lu", 0.701, 0.4966, 0.6773], ["O", 0.0718, 0.5632, 0.7688], ["O", 0.1229, 0.5971, 0.9039], ["Lu", 0.4966, 0.8039, 0.6765], ["O", 0.9996, 0.4893, 0.6493], ["O", 0.0942, 0.2649, 0.9056], ["Lu", 0.8043, 0.8503, 0.9333], ["Lu", 0.1517, 0.1572, 0.9405], ["O", 0.8523, 0.1836, 0.6485], ["Lu", 0.4303, 0.9007, 0.7424], ["O", 0.4939, 0.007, 0.9644], ["O", 0.2095, 0.3563, 0.7115], ["N", 0.7687, 0.9458, 0.8885], ["Lu", 0.4695, 0.834, 0.9387], ["Lu", 0.6867, 0.1601, 0.6782], ["Lu", 0.8588, 0.857, 0.6738], ["O", 0.3253, 0.1626, 0.9649], ["Lu", 0.7063, 0.1322, 0.7971], ["O", 0.9926, 0.4886, 0.9599], ["Lu", 0.1956, 0.483, 0.9319], ["O", 0.438, 0.3004, 0.8408], ["O", 0.7153, 0.4984, 0.762], ["O", 0.9844, 0.989, 0.9633], ["O", 0.0667, 0.5008, 0.7088], ["Lu", 0.8069, 0.7652, 0.8694], ["Lu", 0.5357, 0.776, 0.8053], ["O", 0.4311, 0.6947, 0.7253], ["O", 0.2879, 0.1518, 0.9041], ["O", 0.0944, 0.0839, 0.8526], ["O", 0.9829, 0.0428, 0.7641], ["Lu", 0.2569, 0.6148, 0.8651], ["O", 0.1956, 0.3769, 0.7746], ["O", 0.7634, 0.8144, 0.8222], ["O", 0.1766, 0.8409, 0.963], ["O", 0.168, 0.8407, 0.6482], ["O", 0.5017, 0.9948, 0.6516], ["O", 0.1599, 0.3262, 0.9654], ["O", 0.7654, 0.5528, 0.8447], ["Lu", 0.6318, 0.5023, 0.9376], ["O", 0.3421, 0.1764, 0.6491], ["O", 0.3114, 0.6658, 0.651], ["O", 0.3521, 0.7692, 0.7829], ["Lu", 0.1501, 0.7373, 0.8008], ["O", 0.3425, 0.5193, 0.8962], ["Lu", 0.0429, 0.3925, 0.8035], ["Lu", 0.9672, 0.9971, 0.8102], ["Lu", 0.8834, 0.4527, 0.7379], ["O", 0.5955, 0.9831, 0.7107], ["O", 0.9169, 0.6435, 0.7085], ["Lu", 0.9294, 0.1522, 0.8726], ["O", 0.6139, 0.3293, 0.9081], ["O", 0.3154, 0.6556, 0.9635], ["O", 0.8531, 0.6776, 0.6495], ["O", 0.0939, 0.5764, 0.8318], ["O", 0.4601, 0.7872, 0.8475], ["O", 0.5363, 0.5899, 0.7888], ["O", 0.3414, 0.226, 0.7773], ["Lu", 0.5352, 0.2893, 0.7416], ["Lu", 0.9597, 0.8177, 0.7387], ["N", 0.8339, 0.6643, 0.9582], ["Lu", 0.0344, 0.3325, 0.6771], ["Lu", 0.283, 0.3159, 0.8748], ["O", 0.6957, 0.3207, 0.71]]}, "definitions": "The barrier for holes is the channel's valence edge less the insulator's, and that for electrons is the insulator's conduction edge less the channel's. By our own rule, the glass's valence edge passes over one filled level for every 20 anions, which in oxides usually puts it 0.2 to 0.7 eV under the highest, and with nitrogen can put it further. Its conduction edge passes over up to as many empty levels that are spread over fewer than ten atoms.", "run_times": ["r²SCAN and HSE06 on the channel's crystal (8 atoms): 8 s on 16 vCPUs (Intel Xeon).", "melt, quench and vibrations of the glass with PET-MAD, 6 runs (102 atoms): 1,807 to 3,813 s each on 4 vCPUs (AMD EPYC).", "r²SCAN relaxation of the glass in the DFT code, 6 runs (102 atoms): 217 to 695 s each on 16 vCPUs (AMD EPYC).", "levels of the glass in the DFT code, once with HSE06 and twice with dielectric-dependent PBE0, 6 runs (102 atoms): 584 to 1,230 s each on 16 vCPUs (AMD EPYC, Intel Xeon).", "melt and quench of the insulator on the channel with PET-MAD, 10 runs (274 atoms): 590 to 1,756 s each on 16 vCPUs (AMD EPYC, Intel Xeon).", "r²SCAN relaxation of the stack in the DFT code, 10 runs (370 atoms): 278 to 887 s each on 16 vCPUs (AMD EPYC, Intel Xeon)."]}